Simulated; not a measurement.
{"formula": "Li3Cu4FeO8", "space_group": "C2/m", "property": "magnetic ground state among collinear orders", "method": {"name": "r²SCAN+U (U = 2.5 eV on Fe)", "program": "dft", "known_error": "On oxides and halides with a U in our tests, it told rightly whether a magnet has a net moment or is an antiferromagnet in 158 of 184, missed measured ordered moments by 0.3 μB on average, and gave an order to 10 of 11 that really have none. Its competing phases and elements may have used any of our builds. Put on one zero, their energies agreed within 0.13 meV per atom in nine of ten, but about one magnetic run in fifty ended in another state."}, "notes": ["The moments are spins alone, and a site's is that within a sphere whose radius is about 0.4 of its atom's shortest bond.", "A label such as Cu1 counts that element's sites, in the structure's order.", "Moments that are too large can reverse the polarisation's sign, as they do in iron.", "r²SCAN binds monovalent Cu in oxides too weakly against divalent Cu and the metal, by about 0.1 eV for each Cu atom in our test against measurement. So it makes Cu₂O unstable against CuO and Cu, though the real one is stable."], "caution": "Some of these results are doubtful; see the notes after them.", "values": {"magnetic_order": "ferrimagnetic", "kind_of_order_is_decided_in_this_method": true, "net_moment_μB_per_formula_unit": 8.98, "magnetisation_T": 0.73, "site_moments_μB": {"Cu1": -0.32, "Cu2": 0.58, "Cu3": 0.94, "Fe": 3.99, "O1": 0.34, "O2": 0.4, "O3": 0.23}, "spin_polarisation_at_fermi_level_percent": -90, "list_of_orders": [{"order": "parallel spins on Cu2, Cu3 and Fe with Cu1 opposed", "energy_meV_per_magnetic_atom": 0}, {"order": "spins opposed in all of the Cu2–Fe pairs at 2.90 Å, all of the Cu2–Cu3 pairs at 2.94 Å and all at 5.08 Å", "energy_meV_per_magnetic_atom": 7.3}, {"order": "spins opposed in all of the Cu2–Fe pairs at 2.90 Å, half of the Cu2–Cu3 pairs at 2.94 Å and half at 5.08 Å", "energy_meV_per_magnetic_atom": 7.8}]}, "structure": {"cell": {"a": 10.225, "b": 5.81, "c": 5.784, "beta": 123.39}, "sites": [["Li", "2a", 0, 0, 0], ["Li", "4e", 0.25, 0.25, 0], ["Cu", "2b", 0, 0.5, 0], ["Cu", "2c", 0, 0, 0.5], ["Cu", "4f", 0.25, 0.25, 0.5], ["Fe", "2d", 0, 0.5, 0.5], ["O", "4i", 0.2218, 0, 0.709], ["O", "4i", 0.2613, 0, 0.2739], ["O", "8j", 0.0085, 0.2666, 0.248]], "relaxed_in": "r²SCAN+U (U = 2.5 eV on Fe)", "starting_structure": "a calculated one from the Materials Project"}, "ground_state": {"method": "r²SCAN+U", "program": "dft", "energy_above_hull_meV_per_atom": 53}, "notes_on_the_results": {"notes": ["By their coarse meshes of k-points, the list's energies can be several meV off.", "The polarisation is averaged over about 0.1 eV, and is negative since it favours the minority spin.", "The pairs that O bridges at over 140° are Cu–O–Cu at 4.10 Å (176°) and 4.27 Å (176°), all opposed.", "This is the lowest state found from 26 collinear starts. The list's distances and energies, per magnetic atom, are from rougher runs with fewer k-points, on the structure relaxed from parallel spins. With the two compared states relaxed and with the full k-points, the best other state whose large spins aren't parallel lies 5.0 meV per magnetic atom higher. The list leaves out further states, from +8.4 up. The atoms that count as magnetic here are 3/4 of the Cu and all of the Fe.", "The electrons with a U may settle in several states, and this is the lowest that a search found in this cell.", "It isn't a half-metal: the majority spin has a gap of 0.40 eV, but the Fermi level lies 0.06 eV below it.", "The crystal comes out as a metal with its U, which suits insulators: a U favours moments, and an order of charges or orbitals that would open a gap can be missed."]}}